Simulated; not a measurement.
{"formula": "YCd3", "space_group": "Cmcm", "property": "optical response and colour of a metal", "method": {"name": "r²SCAN", "program": "dft", "known_error": "In our tests on 21 metals, its reflectance near 633 nm missed the measured one by 4 percentage points in the median, but by 19 to 28 in copper, TiN and AuAl₂, and in an earlier test by 38 in VN."}, "notes": ["The spectrum is that of independent particles, without local fields or spin–orbit coupling. The free electrons' damping isn't calculated, but taken as 0.1 eV. The transitions between bands are smeared by 0.1 eV, and their lifetimes, which would smooth peaks and dips, are left out.", "A reflectance is a flat surface's at normal incidence, and the colour is that of its mirror reflection in daylight. They and ε are means over polarisations. The film is free-standing and has that mean ε, and the sunlight is AM1.5G. The sphere is far smaller than the wavelength, and a value for a range is a mean over photon energy.", "The lowest plasmon is taken as the first energy at which ε₁ rises through zero with an ε₂ under 2, or under 5 if that zero is sharp. The strongest peak of energy loss can lie far higher. Over 8 eV ε₁ often grazes zero, so the plasmon can be many eV wide, and another zero could have counted. Its energy hasn't been tested against measurement."], "values": {"unscreened_plasma_energy_of_free_electrons_eV": 4.67, "least_unscreened_plasma_energy_over_polarisations_eV": 4.03, "polarisation_of_plasmon_and_onset": "along c", "lowest_plasmon_eV": 10.47, "interband_onset_eV": null, "reflectance_percent": {"450 nm": 53, "550 nm": 58, "633 nm": 62, "650 nm": 63}, "permittivity_at_633_nm": {"ε1": -8.0, "ε2": 14}, "interband_ε2": {"0.5 eV": 64, "0.75 eV": 44, "1 eV": 33, "1.25 eV": 31, "1.5 eV": 24, "2 eV": 14, "3 eV": 11, "5 eV": 6.9}, "plasmonic_quality_−ε1/ε2_at_633_nm": 0.56, "colour_CIELAB": {"L*": 81, "a*": 2, "b*": 5, "C*": 5}, "sunlight_absorbed_by_an_opaque_piece_percent": 36, "daylight_through_a_10_nm_film_percent": 31, "width_of_hyperbolic_range_eV": 0.0, "absorption_of_a_small_sphere_in_water_um2_per_um3": {"400 to 700 nm": 20, "700 to 1350 nm": 5.0}, "mean_interband_ε2_from_800_to_2500_nm": 37}, "structure": {"cell": {"a": 7.044, "b": 10.934, "c": 4.845}, "sites": [["Y", "4c", 0, 0.1389, 0.25], ["Cd", "4c", 0, 0.6732, 0.25], ["Cd", "8g", 0.2153, 0.4076, 0.25]], "relaxed_in": "r²SCAN", "starting_structure": "a measured one from the Crystallography Open Database"}, "ground_state": {"method": "r²SCAN", "program": "dft", "energy_above_hull_meV_per_atom": 0, "magnetic_order": "none"}, "notes_on_the_results": {"notes": ["The free electrons' plasma energy is 4.67 eV (4.0 along a, 4.6 along b and 5.3 along c). The plasmon is given for light polarised along c, where the crystal conducts best. That polarisation's ε₁ first rises through zero at 1.91 eV, but with an ε₂ of 14 that is too damped to count as a plasmon. The lowest zero that is sharp, or has little loss, is the plasmon at 10.47 eV.", "For light polarised along c, the ε₂ of the transitions between bands is already over 1 at 0.3 eV, the lowest energy that is looked at, so no onset is given. A clear window, in which it stays under 1 just above the plasmon, is looked for only where the plasmon lies under 5 eV.", "At 633 nm, by axis, ε is −11 + 16i along a, −14 + 12i along b and 1.1 + 14i along c. Depending on the polarisation, it reflects 66% along a, 74% along b and 47% along c, a contrast of 27 points.", "The absorption of a small sphere of it in water has no strong, clear peak between 0.5 and 5 eV, but rises to 78 μm² per μm³ by 5 eV. The sphere's plasmon needs ε₁ near −3.5 and a small ε₂.", "From 1.92 eV to 2.37 eV, ε₁ is negative for one polarisation and positive for another. But to count as hyperbolic it has to be larger in size than ε₂ in both, and no such range is 0.05 eV wide. Within that stretch it comes nearest at 2.16 eV, where ε is −7.3 + 11i along a, −10 + 9.2i along b and 4.0 + 18i along c."]}, "run_times": {"this_property": ["r²SCAN single point with independent-particle optics (8 atoms, 288 k-points, 63 empty bands): 59 min on 4 vCPUs (AMD EPYC)."]}}